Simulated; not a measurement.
{"film": "amorphous In–Ga–Zn oxide (In:Ga:Zn = 2:1:1)", "defect": "one H in an oxygen vacancy", "method": "Plane-wave PAW DFT in VASP 6.6.1, with the potentials In_d, Ga_d_GW, Zn, O and H, at 450 eV, in a periodic amorphous cell of about 72 metal atoms, made self-consistent at the one k-point (¼, ¼, ¼). Each run begins with a rough one in PBEsol, which in a charged cell gives a BRMIX warning, as it starts from neutral atoms. Every run is a single point at a structure that r²SCAN relaxed in our DFT code, in a cell that a learned potential had quenched. A defect's structure is a minimum from a search about one site. It needn't be the lowest there, nor its charge the stable one. The cell has one defect for about 100 O, and a uniform background cancels any charge. Its O are matched to the perfect film's by the least movement, which also names any vacant site, and a distance from the defect is from the nearest of that site and its H. r²SCAN and LAK are meta-GGAs, and HSE06 is a screened hybrid. A shift is a core electron's binding energy, as XPS sees it, less its element's mean in the perfect cell. An initial-state shift has no hole, and is that of the depth of r²SCAN's 1s level, for the metals too. A shift with the hole comes from the cost in total energy of taking an electron from one atom's O 1s, In 3d, Ga 2p or Zn 2p shell and out of the cell, while the valence electrons relax, without spin, and the atoms and the other core electrons are held. That cost less the 1s level's depth is set against its mean over eight O, or two atoms of that metal, drawn at random from the perfect cell, and the difference is added to the initial-state shift. A defect's cell is aligned with the perfect one on the levels of the half of the atoms that lie furthest from the defect. The atoms described are any hydroxyl's O, the nearest metal to any H on metal and, where electrons are trapped, the nearby metal or pair of metals whose spheres gain most s electrons in r²SCAN. Beside an H, those must also match the metals that hold the electrons in our DFT code. If that leaves no O or no metal, the most changed one is added, which is that within 4 Å whose 1s level the defect moves most, up or down. In, Ga and Zn count as bonded to O within 2.65, 2.35 and 2.5 Å, and to H within 2.45, 2.2 and 2.25, and H to O within 1.3.", "film's_making": "The film is modelled by 8 cubic, periodic and stoichiometric cells of 171 atoms, with no surface and no hydrogen of their own. A learned potential cooled each from a melt, at 10 K/ps from 1,900 to 700 K, at no pressure. r²SCAN relaxed the cells to zero pressure, though a cube keeps a shear stress of about 1 GPa, and aged them: it put a vacancy (neutral, and +2) or a proton at each O, or a hydride beside each metal atom, relaxed, undid that and relaxed again, and kept any form that was over 0.04 eV lower with no O–O or metal–metal bond. A wider search can still find lower ones. A sputtered or ALD film isn't made so, and its structure may differ.", "known_errors": "An initial-state shift can have the wrong sign beside a defect: in our first 450 or so defects, r²SCAN's hole added 0.4 to 1.0 eV at a hydroxyl, and took 0.3 to 1.0 eV from a metal with trapped electrons, 0.2 ± 0.1 from a hydride's metal and 0.1 ± 0.2 from an O beside a vacancy. Beside a charged defect that was alone, with no free carriers, the shifts would be roughly 0.2 eV higher for each positive charge and lower for each negative one, which can be 100% of them, and that isn't added. The few drawn atoms leave the zero of the shifts with a hole unsure by about 0.04 eV, or 8% of a shift of 0.5 eV. In five defects' cells, a cutoff of 600 eV or four k-points moved r²SCAN's shifts by at most 0.01 eV, or 2% of their mean size. Between gases, such shifts were within about 5% of those of PySCF with all electrons, though each metal had only two or three gases. No larger cell was tried, and no second code has repeated a film.", "lab_check": "Against hydroxyls' measured O 1s shifts in eight crystalline hydroxides and oxyhydroxides, r²SCAN's were 14% (0.16 eV) off on average, mostly too small, which passes our bar of 25%. LAK's and HSE06's were 12% off. In amorphous InGaZnO₄, ZnGa₂O₄ and ZnAl₂O₄, seven separations of O 1s from a metal's line, less the same in that metal's own oxide, were 92% (0.23 eV) off in r²SCAN, which misses that bar, though the sources themselves scatter by 0.1 to 0.3 eV. The shifts of metal–metal bonds in GaSe and InSe had the right sign and were 33% too small, but are too few for a test. No shift at a vacancy or a hydride was checked.", "series": "XPS shifts: single H atoms in oxygen vacancies in amorphous In–Ga–Zn oxide (In:Ga:Zn = 2:1:1)", "cell": {"name": "cell 7, site 149", "atoms_with_no_defect": "In36 Ga18 Zn18 O99", "side_Å": 13.11, "film's_density_g/cm³": 6.1}, "charge": "−1", "hydrogen_is": "H on metal", "metals_about_the_vacant_site_in_the_perfect_film": "In3Zn", "atoms_within_4_Å_of_the_defect_or_described_below,_by_their_numbers_in_this_cell,_xyz_in_Å": "the vacant site: 0.13 0.54 -0.14; H 170: 0.00 0.00 0.00; Zn 67: -1.11 0.33 1.20; In 28: -0.23 -1.00 -1.62; O 120: -1.74 2.00 0.33; O 161: 1.18 -2.25 -0.83; In 33: -0.03 3.23 0.35; O 76: 1.95 2.55 0.23; In 21: 1.83 1.11 2.00; O 160: -0.10 0.59 2.83; O 92: -2.26 -0.41 -1.79; O 108: 0.60 0.19 -3.06; O 80: -2.48 -0.95 1.47; O 78: 0.13 3.40 -1.81; O 148: 2.79 -0.68 1.65; Zn 57: -1.26 -2.59 1.87; In 32: -3.01 1.47 -1.20; In 1: 2.07 -2.67 1.12; O 84: 0.52 -2.52 2.52; O 81: -1.76 -3.26 0.13; O 134: 3.54 -0.06 -1.72; In 17: -3.38 -1.88 -0.23; Zn 71: 0.44 -1.06 3.75; Zn 58: 3.03 -1.99 -1.64", "about_this_form": ["A wider search in r²SCAN has since found a lower form at this site and charge.", "In r²SCAN this form's highest filled level lies over the conduction edge or within 0.3 eV of it, so in a larger cell the band may take its electrons.", "Its H is bonded as at charge +1, and metals nearby trap the two further electrons. Except in Ga-rich films with no In, such forms nearly always lie over their site's form at +1 in HSE06, even with the Fermi level at the conduction edge."], "atoms": [{"line": "O 1s of atom 160", "is": "the most changed O within 4 Å", "neighbours_(and_how_many_O_each_metal_has)": "Zn at 1.94 Å (3 O), Zn at 1.96 Å (4 O), In at 2.16 Å (3 O), In at 2.17 Å (5 O)", "from_the_defect_Å": 2.89, "in_the_perfect_film": "Zn at 1.89 Å (4 O), Zn at 1.89 Å (4 O), In at 2.06 Å (5 O)", "moved_from_there_Å": 0.31, "initial-state_shift_in_r²SCAN_eV": 0.66, "of_which_the_change_from_the_perfect_film_eV": 1.15, "shift_with_the_hole_eV": {"r²SCAN": 0.26, "LAK": 0.2, "HSE06": 0.16}}, {"line": "Zn 2p of atom 67", "is": "the nearest metal to an H on metal", "neighbours": "O at 1.89, 1.94 and 1.98 Å; H at 1.67 Å; nearest metal Zn at 2.99 Å", "from_the_defect_Å": 1.67, "in_the_perfect_film": "O at 1.89, 1.89, 1.99 and 2.07 Å; nearest metal In at 2.89 Å", "moved_from_there_Å": 0.26, "initial-state_shift_in_r²SCAN_eV": 0.8, "of_which_the_change_from_the_perfect_film_eV": 1.0, "shift_with_the_hole_eV": {"r²SCAN": 0.31, "LAK": 0.29, "HSE06": 0.28}}, {"line": "In 3d of atom 21", "is": "a metal with a share of the trapped electrons", "neighbours": "O at 2.07, 2.16 and 2.28 Å; nearest metal In at 3.08 Å", "from_the_defect_Å": 2.8, "in_the_perfect_film": "O at 2.09, 2.09, 2.09, 2.15 and 2.21 Å; nearest metal In at 3.14 Å", "moved_from_there_Å": 2.24, "s_electrons_gained_in_r²SCAN": 0.24, "initial-state_shift_in_r²SCAN_eV": 0.63, "of_which_the_change_from_the_perfect_film_eV": 0.73, "shift_with_the_hole_eV": {"r²SCAN": -0.6, "LAK": -0.62, "HSE06": -0.76}}], "other_atoms_within_4_Å": {"columns": "the atom (and its neighbours), its distance from the defect in Å, its initial-state shift in r²SCAN, and the change in that from the perfect film, in eV", "rows": ["In 28 (4 O and 1 H, was 5 O) 1.92 0.20 0.32", "O 120 (In3Zn) 2.41 0.81 0.54", "O 161 (In2GaZn, was In3Zn) 2.68 -0.28 0.14", "In 33 (5 O, was 6 O) 2.73 0.55 0.05", "O 76 (In4) 2.73 0.35 0.02", "O 92 (In4) 2.91 0.95 0.20", "O 108 (In2Ga) 2.98 0.08 0.27", "O 80 (InGaZn2) 3.03 0.07 0.16", "O 78 (In3Zn) 3.31 -0.10 0.03", "O 148 (In3, was In3Zn) 3.32 -0.30 -0.41", "Zn 57 (4 O) 3.43 -0.19 0.22", "In 32 (4 O) 3.44 0.73 0.28", "In 1 (6 O) 3.56 -0.48 -0.04", "O 84 (InZn3, was InZn2) 3.60 -0.21 0.25", "O 81 (In2Zn) 3.71 -0.02 0.24", "O 134 (InGaZn, was In2Ga) 3.81 -0.52 -0.53", "In 17 (6 O) 3.88 0.33 0.11", "Zn 71 (4 O) 3.92 0.21 0.59", "Zn 58 (4 O) 3.98 -0.23 -0.36"]}, "initial-state_shifts_in_r²SCAN_of_the_cell's_98_O": {"mean_change_from_the_perfect_film_of_the_12_within_4_Å_eV": 0.17, "greatest_eV": {"here": 0.95, "at_the_same_sites_in_the_perfect_film": 0.89}, "number_over_+0.8_eV": {"here": 4, "at_the_same_sites_in_the_perfect_film": 2}}, "rough_addition_to_the_shifts_beside_the_defect_if_it_were_alone,_with_no_background_or_free_carriers,_as_a_point_charge_in_the_film's_calculated_static_permittivity_eV": -0.18, "mean_seconds_for_one_hole_on_16_vCPUs,_with_the_last_two_starting_from_r²SCAN's_orbitals": {"the start in PBEsol": 248, "r²SCAN": 378, "LAK": 554, "HSE06": 2431}, "run_times": ["r²SCAN ground state, with core levels and field gradients, in VASP, 2 runs (171 atoms): 644 to 1,080 s each on 16 vCPUs (AMD EPYC, Intel Xeon).", "single points with a core hole in r²SCAN, then LAK, then HSE06, in VASP, 3 runs (171 atoms): 2,966 to 4,088 s each on 16 vCPUs (AMD EPYC, Intel Xeon).", "LAK ground state, with core levels and field gradients, in VASP (171 atoms): 828 s on 16 vCPUs (AMD EPYC).", "HSE06 ground state, with core levels and field gradients, in VASP (171 atoms): 3,475 s on 16 vCPUs (AMD EPYC)."]}